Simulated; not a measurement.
{"formula": "Cu8Al2Ge", "space_group": "C2/m", "property": "plasma frequency and Fermi velocity", "method": {"name": "r²SCAN", "program": "The DFT code and BoltzTraP2 26.3.1", "known_error": "In our tests on 28 metals, its plasma frequencies missed the measured ones by 13% in the median and were mostly too high, most of all in the magnets Fe and FeSn, at 1.7 and 2.6 times the measured."}, "notes": ["BoltzTraP2 interpolated the bands from 3473 irreducible k-points. The sums over the Fermi surface are at 300 K, without spin–orbit coupling. The plasma frequency is Drude's, unscreened. All electrons are taken to have one mean free path λ, which isn't calculated. Correlations that make electrons heavier are left out."], "values": {"plasma_frequency_eV": 7.02, "rms_fermi_velocity_1e5_m_per_s": 9.46, "resistivity_times_mean_free_path_1e-16_ohm_m2": 9.88, "lowest_plasma_frequency_eV": 6.81, "highest_plasma_frequency_eV": 7.21, "resistivity_times_mean_free_path_along_best_axis_1e-16_ohm_m2": 9.59, "resistivity_times_mean_free_path_along_worst_axis_1e-16_ohm_m2": 10.3}, "structure": {"cell": {"a": 12.995, "b": 3.723, "c": 5.829, "beta": 106.96}, "sites": [["Cu", "4i", 0.0921, 0, 0.4496], ["Cu", "4i", 0.1793, 0, 0.9085], ["Cu", "4i", 0.3585, 0, 0.8138], ["Cu", "4i", 0.4587, 0, 0.2752], ["Al", "4i", 0.2798, 0, 0.3538], ["Ge", "2a", 0, 0, 0]], "relaxed_in": "r²SCAN", "starting_structure": "a calculated one from the Alexandria database"}, "ground_state": {"method": "r²SCAN", "program": "dft", "energy_above_hull_meV_per_atom": 42, "magnetic_order": "none"}, "notes_on_the_results": {"notes": ["The plasma frequency is 7.21 eV at 6° from the normal to the ab plane, 7.04 along b and 6.81 at 6° from a, with a root mean square of 7.02. On their own k-mesh, these sums have 0.26 states per eV and atom at the Fermi level.", "The resistivity times λ is 9.59 × 10⁻¹⁶ Ω m² at 5° from the normal to the ab plane, 9.74 along b and 10.3 at 5° from a, with a harmonic mean of 9.88."]}, "run_times": {"this_property": ["r²SCAN single point with band energies, 11 runs (11 atoms, 384 k-points): from 15 s (bands at 608 k-points) to 38 s (bands at 609 k-points) on 16 vCPUs, summing to 4.5 min.", "BoltzTraP2, band interpolation and Boltzmann transport, 3 runs (11 atoms): from 14 s (5 bands, 168 irreducible k-points) to 19 s (6 bands, 1,217 irreducible k-points) on 4 vCPUs (AMD EPYC), summing to 49 s.", "BoltzTraP2, band interpolation and Boltzmann transport (11 atoms, 6 bands, 3,473 irreducible k-points): 57 s on 32 vCPUs (AMD EPYC).", "Together these used 1.8 vCPU-hours."]}}